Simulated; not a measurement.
{"film": "Ni", "face": "Ni(111)", "precursor": "Ni(CO)4", "co_reactants": ["HCOOH"], "about": "A calculated cycle of thermal atomic layer deposition (ALD), in growth on one face of the film itself, so it says nothing of nucleation on another material. Its values are calculated, and use a measurement only where they say so. The precursor and the process may never have been tried, and volatility wasn't calculated. * marks an adsorbed species, (g) a gas and (s) a solid. Formulas show which atoms are joined, and no multiple bonds.", "caveat": "In rev-vdW-DF2's tests of this slab with Cl, CO and an adatom, a finer k-mesh than the energies' moved an energy of adsorption by up to 0.01 eV (0.8%), a wider cell (where the site was the same) by 0.007 eV (0.4%), and more held layers by 0.01 eV (0.6%), where the percentages are of those energies' mean size. r²SCAN+rVV10 makes the clean slab a stronger magnet than rev-vdW-DF2 does (0.81 μB an atom against 0.65), and can stand apart on it: counted from CH₄ and H₂, it puts a C atom 0.48 eV higher, against at most 0.13 on the pure metals without spin.", "series": ["Thermal ALD on Ni(111) with HCOOH, in which the metal's precursor changes", "Thermal ALD on Ni(111) from Ni(CO)4, in which the co-reactant changes", "Thermal ALD from Ni(CO)4 and HCOOH, in which the film or its face changes"], "conditions": "Ni(CO)4 at 10 Pa for 2 s, then HCOOH at 100 Pa for 10 s, each followed by 5 s in vacuum.", "method": {"slab": "The slab was cut from the crystal at rev-vdW-DF2's lattice (a = 3.497 Å), and is 6.1 Å thick, with its lowest 50% of atoms held. It's a magnet in rev-vdW-DF2, with up to 0.7 μB on an atom, and the learned potentials that proposed its structures take no spin.", "dft": "Plane-wave PAW DFT in our DFT code. Each adsorbed fragment and each step was calculated alone on a slab about 11 to 14 Å wide. Learned potentials proposed poses and paths, and rev-vdW-DF2 gave the structures and the adsorbates' harmonic vibrations. r²SCAN+rVV10, optB88-vdW and RPBE are single points on those. optB88-vdW is close kin to rev-vdW-DF2, so their agreement shows little. RPBE has no dispersion, and can leave a molecule unbound on those structures, which acts as a false barrier to its landing, so its kinetics means little for bulky precursors.", "network": "The steps were listed by rule: the loss of each ligand, the scissions of small fragments, chosen transfers of H and of ligands, and the ways to volatile products. A step outside that list may be faster. A metal complex or silane that any of our cycles doses is taken only in the pose in which it lands, even where a step makes it on the face. Some have a form that is lower by 0.2 to about 2 eV, so such a step can be far too slow. No step here joins C* to C2*, which can matter. ", "rates": "Harmonic transition-state theory, on the adsorbates' own modes less a saddle's lowest, with those under 50 cm⁻¹ raised to that, and ideal gases with their full entropy. There's no tunnelling, and equivalent paths count once. Diffusion and a molecule's landing in its adsorbed state are assumed to have no barrier. An atom joins or leaves a solid, with no barrier, as a bare adatom. On a flat face a lone one usually lies well above the solid, so the last ligand may leave more easily at a real step or island. A metal atom can also do so with one of the face's O, as at a kink, and in a further run with one halogen. Either can give etching, which may or may not be real. Where DFT's layers of a compound film's own elements, or of Al or Zn, gather into islands, atoms also pass straight between those and the solids, which can speed etching as well as growth, though a step's values are a lone adatom's. Other atoms first have to leave theirs.", "simulation": "Our own mean-field rate equations, with 15 sites a nm² and nothing fitted to measurements, ran from the clean face for up to 100 cycles. Residues can go on building up for thousands, so even a growth that isn't marked as still changing may later fall, or stop. By-products never return, one with a metal, Si or B but no C or H leaves no faster than its vapour pressure in that functional allows (where it isn't also a reactant, and the calculated solids and 100 Pa of O2 can make it up; RPBE's is often many powers of ten above the others', and can give false etching), and the face keeps its structure. In a cycle, residues stay on top and block the face, and a solid that their chemical potentials favour is only noted. The precursor was also run by itself, on the steps that all its cycles on this face share, and once more with its metal's carbides, nitrides, oxides and phosphides free to grow and one atomic layer of the film within reach. Any carbon of its own can also become graphite, with no barrier, in a third such run, and in no other. In those three its own O, and its N except on a nitride, are crowded as its other fragments are. No other solid has a surface of its own, so the model can miss the growth of an oxide that ends a real window. The cycles ended sooner only where they repeated exactly, or were very slow to integrate. Any others are marked as still changing if their deposit varied by over 5% plus 0.005 atoms a nm² in the last 30, unless they swing. A swing's mean can depend on the time steps. Bare foreign adatoms that are under 1e-20 a site name no solid, unless the face also holds islands of them, or bare carbon chains.", "crowding": "A fragment's binding weakens as in DFT's layers of it, or of one with the same two or more atoms other than H, and steeply beyond the densest, which a small cell can make too sharp for a large ligand. Any other, and NH3, is raised by the layer's spreading pressure times its van der Waals footprint, and if it's volatile by at most its binding. Any attraction in DFT's layers is left out, unless single atoms gather into islands. A gas with a calculated vapour pressure counts as volatile above 1e-4 Pa, a sharp switch that can itself start or stop the growth. Only this cycle's own layers lend their curves, so another cycle on this face may crowd the same fragment differently. A molecule that may lie on top of the layer takes almost no room, so one that evaporates slowly can pile up past a layer. A metal complex's saddle is raised as its reactants are, and any other by the mean of its two sides. There are no hydrogen bonds between unlike species, so NH3 and H2O are hindered too much. In 5678 of our rev-vdW-DF2 calculations of a fragment or a saddle in a layer of another, made after this rule was chosen, the mean rise was 0.52 eV, and 0.80 eV by this rule, whose mean error was 0.50 eV (77% of the rises' mean size). 40% of those layers were of O, CO, Cl or F, and 75% on pure metals. A full layer can jam, since a step's products need their whole size in it, which can give a false lack of growth. Growth can be very sensitive to those sizes: making one residue 7% smaller cut one cycle's a hundredfold, and giving fragments that differ only in H their own sizes, in place of one, moved some onsets by over 200 K, in several functionals alike. The model also assumes that H crowds only H, that bare metal atoms crowd only each other, that a co-reactant's own O, N, halogen, Si, B, Al or Zn species crowd only each other (but for O beside a halide or oxide precursor), and that all the rest crowd each other. In DFT's layers those groups do crowd each other. The assumption stands in for a real layer's defects and for reactions on top of it, so the groups' amounts can add up to more than a real face holds. One further run has a single group."}, "checks_against_measurements": ["This model missed our pass mark against published processes (70% of each outcome right, and temperatures within 50 K, better than guessing their median and 75% in order). So did an earlier version, whose cases guided its changes. It ran at its own doses, on flat faces, and is fitted to no case, but wasn't built blind to any. Growth counted, self-limited or not, at any temperature that the paper tried, unless one foreign solid stayed favoured. The figures are rev-vdW-DF2's. Its new cases are too few for a pass. Of 6 processes that grew the metal, it grew it in 3, but all of those are just old cases with one more dose. In 6 that grew an oxide or a nitride, it grew no metal, but nothing else either. For 7 precursors, its temperatures of decomposition were a mean 219 K from the published ones (42% of the absolute temperature; +162 K with its sign), or 120 K (23%; +40 K) if their carbon can become graphite, against 85 K for guessing their median. Many of the published ones are only upper bounds, and one is disputed. On the old cases, which are no test of the changes, it grew the metal in 19 of the 24 that did (RPBE in 4, and rev-vdW-DF2 in 2 if every adsorbate crowds every other), and wrongly in 3 of the 11 that didn't. It was off by 78 K (16%; +58 K) in 18 lowest reported temperatures of growth, against 47 K for guessing, and by 267 K (50%; +255 K) in 8 of decomposition, or 126 K (24%; +37 K) with graphite, against 86 K. Temperatures outside 50 to 650 °C count as those ends, and without graphite 9 of the 15 precursors didn't decompose below 650 °C. Most of the processes that grew the metal burn the ligands of Ru, Rh or Ir, and none confirms the model's growth from a chloride, or of a silicide or an aluminide.", "The model also missed our pass mark on published processes for Co, Cu, Ni, Pt, W and four nitrides, with no silicide or aluminide among them. They were listed beforehand, but the model was then changed after runs on closely related cycles, and a few weren't calculated. In rev-vdW-DF2 it grew the metal in 13 of 15 that did (7 if every adsorbate crowds every other, and 4 in RPBE), though two of those were only a Cu precursor's own decomposition. The count stayed at 13 until more of nitrogen's steps were added, which made it 14, but that came after these results had been seen, so the gain is no test. It grew the metal in just 2 of 12 more that had been set aside as poorer tests. It grew a conducting nitride in 2 of 10 that did, and only from 450 °C. Of 28 that gave an oxide, another nitride or nothing, it wrongly grew the conductor in 11 (4 with that crowding), and nothing in 14. With O₂ or O₃ as the only co-reactant, all 12 processes of Co, Cu, Ni and W really gave oxides, but it gave the metal in 7. It was off by a mean 122 K (23% of the absolute temperature; +89 K with its sign) in 11 lowest reported temperatures of growth, most of all on the nitrides, against 79 K for guessing their median. In 11 temperatures of decomposition, many only bounds and none on Cu or Ni, it was off by 264 K (51%; +264 K), or 135 K (26%; +84 K) with graphite, against 66 K. Those figures count as 650 °C the 2 that didn't grow below that, and the 7 that didn't decompose (1 with graphite).", "Against the tabulated enthalpies of 26 whole reactions of 12 precursors (halides, carbonyls and RuO₄), for each molecule of precursor, the mean absolute error was 1.57 eV (47% of the mean size) in rev-vdW-DF2, 1.59 (47%) in r²SCAN+rVV10, 1.94 (57%) in optB88-vdW and 1.76 (52%) in RPBE. Every one was too far uphill in every method, so the methods' spread doesn't show this error. VASP repeated three of them in all but RPBE, and was a further 0.05 to 0.36 eV uphill (2% to 13% of the error). In rev-vdW-DF2, 93 differences between them of over 0.3 eV (5.1 on average) were 15% off, and 95% had the right sign. So rev-vdW-DF2 missed our pass mark (0.5 eV and 15%). For 3 that burn two precursors' ligands, the mean absolute error was 5.53 eV (8.9% of the mean size) in rev-vdW-DF2, 4.46 (7.1%) in r²SCAN+rVV10, 5.67 (9.1%) in optB88-vdW and 4.88 (7.8%) in RPBE. So rev-vdW-DF2 missed our pass mark (the same).", "Against 15 barriers of small molecules on Ru, Rh, Ir and NiAl, derived from measurements (three are those of functionals that match molecular beams, one of them RPBE), the mean absolute error was 0.41 eV (46% of the mean size) in rev-vdW-DF2, 0.50 (55%) in r²SCAN+rVV10, 0.35 (39%) in optB88-vdW and 0.16 (18%) in RPBE. On average rev-vdW-DF2 put the 7 from the gas 0.56 eV (77%) too low, the 5 splittings on the surface 0.29 eV (31%) too low and the 3 recombinations 0.28 eV (22%) too high. In rev-vdW-DF2, 29 differences between them of over 0.2 eV (0.87 on average) were 58% off, and 86% had the right sign. So rev-vdW-DF2 missed our pass mark (0.2 eV and 25%, with differences under 50% off and 85% right in sign). RPBE met it. Trends between faces are barely tested. No measured case had a halogen, a precursor or a large ligand, or was on Mo or a silicide.", "Against 9 binding energies of H, O and small molecules on Ru, Rh and Ir, derived from measurements, the mean absolute error was 0.33 eV (29% of the mean size) in rev-vdW-DF2, 0.49 (43%) in r²SCAN+rVV10, 0.33 (29%) in optB88-vdW and 0.29 (25%) in RPBE. In rev-vdW-DF2, all of them were too strong. RPBE's error is mostly that of NH₃ and two alkanes, which it binds too weakly or not at all. In rev-vdW-DF2, 7 differences between them of over 0.2 eV (0.61 on average) were 25% off, and 100% had the right sign. So rev-vdW-DF2 missed our pass mark (0.2 eV and 25%, with differences under 50% off and 85% right in sign). Trends between faces are barely tested. No measured case had a halogen, a precursor or a large ligand, or was on Mo or a compound."], "this_network": {"fragments": 39, "steps": {"with a saddle": 63, "with no saddle on their lowest proposed path": 2}, "layers": 11}, "how_steps_are_given": "Each functional's list is the reaction energy and the barrier (electronic, in eV), and log10 of the rate constant per second at 200, 300 and 400 °C. All are for the bare face, and count from reactants that lie apart, so crowding changes them. A rate is the constant times each reactant's coverage, and a landing's is for one site at its dose's pressure. The bonds and the prefactor are rev-vdW-DF2's, and the prefactor goes with the electronic barrier at 300 °C. The lists of fastest steps rank only scissions, chosen transfers and desorption, and not additions or most other reverse steps, which may be faster.", "cycle": {"simulation": "rev-vdW-DF2's at 75 °C", "outcome": "unlimited growth", "its last cycle's balance for each Ni atom, to two figures, without traces but with side reactions, which an endless supply of gas can make huge": "Ni(CO)4(g) + 4.2 HCOOH(g) → Ni(s) + 4.2 CO2(g) + 4 CO(g) + 4.2 H2(g)", "route": "One closed route along that cycle's net flows, for one unit of Ni. Others run beside it, so its net reaction needn't be the balance. On balance this route takes up no HCOOH.", "net": {"reaction": "Ni(CO)4(g) → Ni(s) + 4 CO(g)", "electronic energy, and free energy at 200, 300 and 400 °C with each gas at 1 bar, in eV": {"rev-vdW-DF2": [2.85, 0.69, 0.28, -0.12], "r²SCAN+rVV10": [2.96, 0.81, 0.4, 0.0], "optB88-vdW": [2.76, 0.6, 0.19, -0.21], "RPBE": [2.65, 0.5, 0.09, -0.31]}, "agreement": "The functionals agree on the sign at 300 °C, where they differ by up to 0.31 eV, or 129% of its mean size.", "by_other_methods": {"about": "Enthalpy at 298 K, partly from measurement. The gases and the solid's free atoms are in each method, in Gaussians, with rev-vdW-DF2's vibrations. The atoms condense by their elements' measured enthalpies of sublimation (CRC Handbook, 2000), and a compound forms from its elements in rev-vdW-DF2. It has no spin–orbit coupling, whose lowering of a heavy atom would put deposition further downhill. No rate or simulation uses it. Against the tabulated enthalpies of 12 reductions of gaseous halides and oxides by H₂, the mean absolute error was 0.46 eV (20% of the mean size) in ωB97M-V, 0.55 (23%) in ωB97M(2) and 0.35 (15%) in CCSD(T). So ωB97M-V missed our pass mark (0.5 eV and 15%). On the 26 reactions by which the slabs' methods were checked, the mean absolute error was 0.72 eV (21% of the mean size) in ωB97M-V, 0.85 (25%) in ωB97M(2) and 0.32 (9.4%) in CCSD(T). On the 3 that burn ligands, the mean absolute error was 1.68 eV (2.7% of the mean size) in ωB97M-V, 1.68 (2.7%) in ωB97M(2) and 0.32 (2.1%) in CCSD(T) (on the 1 that gave a value). No scored case had Rh or Ir. The double hybrid ωB97M(2) can break down on Ni and Co complexes: it gives 4.0 eV for Ni(CO)4 → Ni + 4 CO, over twice CCSD(T)'s 1.9. No scored case had Co.", "enthalpy_at_25_°C_eV": {"CCSD(T)": 1.86, "ωB97M-V": 0.74, "ωB97M(2)": 4.01}}}, "doses": [{"dose": "Ni(CO)4", "sum": "Ni(CO)4(g) → Ni(s) + 4 CO(g)", "steps": [{"step": "Ni(CO)4(g) → Ni(CO)4*", "rev-vdW-DF2": [-2.75, 0.0, 3.8, 3.7, 3.7], "r²SCAN+rVV10": [-3.07, 0.0, 3.8, 3.7, 3.7], "optB88-vdW": [-2.69, 0.0, 3.8, 3.7, 3.7], "RPBE": [-1.13, 0.0, 3.8, 3.7, 3.7]}, {"step": "Ni(CO)4* → Ni(CO)3* + CO*", "note": "Its lowest proposed path had no saddle. Any further barrier is the height of a pose on that path over the lowest one.", "rev-vdW-DF2": [-1.15, 0.0, 13.0, 13.1, 13.1], "r²SCAN+rVV10": [-1.12, 0.0, 13.0, 13.1, 13.1], "optB88-vdW": [-1.01, 0.0, 13.0, 12.9, 12.7], "RPBE": [-0.65, 0.03, 11.1, 11.1, 11.1], "log10_prefactor": 13.1}, {"step": "Ni(CO)3* → Ni(CO)2* + CO*", "note": "Its lowest proposed path had no saddle. Any further barrier is the height of a pose on that path over the lowest one.", "rev-vdW-DF2": [-0.18, 0.0, 13.0, 13.1, 13.1], "r²SCAN+rVV10": [0.09, 0.09, 11.8, 12.0, 12.2], "optB88-vdW": [-0.14, 0.0, 13.0, 13.1, 13.1], "RPBE": [-0.3, 0.0, 13.0, 13.1, 13.1], "log10_prefactor": 13.1}, {"step": "Ni(CO)2* → Ni(CO)* + CO*", "rev-vdW-DF2": [0.11, 0.24, 9.8, 10.3, 10.6], "r²SCAN+rVV10": [0.1, 0.2, 10.2, 10.6, 10.9], "optB88-vdW": [0.04, 0.17, 10.5, 10.8, 11.1], "RPBE": [0.01, 0.18, 10.4, 10.8, 11.0], "bonds_at_the_saddle": "Ni–O 3.23 Å", "log10_prefactor": 12.4}, {"step": "Ni(CO)* → Ni* + CO*", "rev-vdW-DF2": [-0.03, 0.09, 11.7, 11.9, 12.0], "r²SCAN+rVV10": [0.11, 0.16, 11.0, 11.3, 11.5], "optB88-vdW": [-0.06, 0.06, 12.0, 12.1, 12.2], "RPBE": [-0.14, 0.01, 12.6, 12.6, 12.6], "bonds_at_the_saddle": "Ni–C 2.98 Å", "log10_prefactor": 12.7}, {"step": "CO* → CO(g)", "times": "4", "rev-vdW-DF2": [2.01, 2.01, -4.7, -1.1, 1.4], "r²SCAN+rVV10": [2.03, 2.03, -4.9, -1.3, 1.2], "optB88-vdW": [1.93, 1.93, -3.9, -0.4, 2.0], "RPBE": [1.48, 1.48, 1.0, 3.6, 5.4], "log10_prefactor": 16.5}, {"step": "Ni* → Ni(s)", "reaction_energy_eV": {"rev-vdW-DF2": -1.17, "r²SCAN+rVV10": -1.26, "optB88-vdW": -1.11, "RPBE": -1.05}}]}]}, "competing_reactions": {"fastest_steps_of_each_reactant_and_ligand": {"Ni(CO)4*": [{"step": "Ni(CO)4* → Ni(CO)3* + CO*", "values": "as above"}, {"step": "Ni(CO)4* → Ni(CO)4(g)", "rev-vdW-DF2": [2.75, 2.75, -11.8, -6.8, -3.3], "r²SCAN+rVV10": [3.07, 3.07, -15.1, -9.6, -5.7], "optB88-vdW": [2.69, 2.69, -11.1, -6.2, -2.8], "RPBE": [1.13, 1.13, 5.5, 7.5, 8.9], "log10_prefactor": 17.4}], "HCOOH*": [{"step": "HCOOH* → HCOO* + H*", "rev-vdW-DF2": [-0.71, 0.37, 10.8, 11.2, 11.5], "r²SCAN+rVV10": [-1.0, 0.38, 10.8, 11.2, 11.5], "optB88-vdW": [-0.73, 0.38, 10.8, 11.2, 11.5], "RPBE": [-0.52, 0.45, 9.9, 10.5, 10.9], "bonds_at_the_saddle": "O–H 1.48 Å", "log10_prefactor": 14.5}, {"step": "HCOOH* → HCOOH(g)", "rev-vdW-DF2": [0.67, 0.67, 9.7, 10.8, 11.5], "r²SCAN+rVV10": [0.84, 0.84, 7.8, 9.3, 10.2], "optB88-vdW": [0.71, 0.71, 9.2, 10.4, 11.2], "RPBE": [0.05, 0.05, 13.0, 13.1, 13.1], "log10_prefactor": 16.6}, {"step": "HCOOH* → COOH* + H*", "rev-vdW-DF2": [-0.4, 0.52, 8.0, 8.8, 9.3], "r²SCAN+rVV10": [-0.5, 0.44, 8.8, 9.4, 9.9], "optB88-vdW": [-0.33, 0.59, 7.2, 8.1, 8.8], "RPBE": [-0.18, 0.72, 5.8, 7.0, 7.8], "bonds_at_the_saddle": "C–H 1.33 Å", "log10_prefactor": 13.3}], "CO*": [{"step": "CO* → CO(g)", "values": "as above"}, {"step": "CO* → C* + O*", "rev-vdW-DF2": [1.17, 2.83, -17.4, -12.2, -8.6], "r²SCAN+rVV10": [1.05, 2.79, -17.0, -11.9, -8.3], "optB88-vdW": [1.19, 2.84, -17.6, -12.3, -8.7], "RPBE": [1.51, 3.11, -20.4, -14.7, -10.7], "bonds_at_the_saddle": "C–O 1.83 Å", "log10_prefactor": 12.7}]}, "the_precursor_alone": {"about": "One dose and purge of the precursor on the clean face at 400 °C, in rev-vdW-DF2's simulation.", "gases_given_off_less_taken_up_per_nm2": {"CO(g)": 620000, "Ni(CO)4(g)": -160000}, "left_on_each_nm2": {}, "one_of_its_routes": "Ni(CO)4(g) → Ni(s) + 4 CO(g)", "steps": [{"step": "Ni(CO)4(g) → Ni(CO)4*", "values": "as above"}, {"step": "Ni(CO)4* → Ni(CO)3* + CO*", "values": "as above"}, {"step": "Ni(CO)3* → Ni(CO)2* + CO*", "values": "as above"}, {"step": "Ni(CO)2* → Ni(CO)* + CO*", "values": "as above"}, {"step": "Ni(CO)* → Ni* + CO*", "values": "as above"}, {"step": "CO* → CO(g)", "times": "4", "values": "as above"}, {"step": "Ni* → Ni(s)", "values": "as above"}]}, "by_thermodynamics": {"about": "Each reactant's most favourable overall reaction by itself or with the film, whatever its rate, among the calculated solids and this network's gases, by rev-vdW-DF2's free energy at 300 °C.", "Ni(CO)4": {"reaction": "Ni(CO)4(g) → Ni(s) + 2 C(s) + 2 CO2(g)", "electronic energy, and free energy at 200, 300 and 400 °C with each gas at 1 bar, in eV": {"rev-vdW-DF2": [-2.22, -2.36, -2.4, -2.44], "r²SCAN+rVV10": [-2.35, -2.49, -2.53, -2.57], "optB88-vdW": [-2.1, -2.24, -2.28, -2.31], "RPBE": [-1.62, -1.76, -1.8, -1.84]}, "agreement": "The functionals agree on the sign at 300 °C, where they differ by up to 0.73 eV, or 32% of its mean size."}, "HCOOH": {"reaction": "HCOOH(g) → 3/4 CO2(g) + 1/4 CH4(g) + 1/2 H2O(g)", "electronic energy, and free energy at 200, 300 and 400 °C with each gas at 1 bar, in eV": {"rev-vdW-DF2": [-0.48, -0.78, -0.84, -0.9], "r²SCAN+rVV10": [-0.51, -0.81, -0.87, -0.93], "optB88-vdW": [-0.5, -0.8, -0.86, -0.92], "RPBE": [-0.62, -0.92, -0.98, -1.04]}, "agreement": "The functionals agree on the sign at 300 °C, where they differ by up to 0.14 eV, or 16% of its mean size."}}, "decomposition_in_the_gas": {"method": "Single points in Gaussian bases in our DFT code, on PBE0-D3(BJ) structures, for the single steps that a search with the learned potential OrbMol-v2 found likeliest. Saddles have transition-state theory's rates, and bonds that break without one a ceiling, from rejoining at every collision. The rates are for 10 Pa of the vapour in 100 Pa of N2, and are forward ones alone, so less is lost where the products rejoin. Surfaces, chains and routes of several steps aren't counted, and can be far faster. Against 5 measured rates of silanes' and aluminium alkyls' eliminations at high pressure, the rates were off by a mean factor of 18.1 in ωB97M-V, 19.8 in PBE0-D3(BJ) and 86.0 in r²SCAN-D4. As free-energy barriers, in ωB97M-V, 8 differences between them of over 0.2 eV (0.68 on average) were 29% off, and 100% had the right sign. So ωB97M-V missed our pass mark (tenfold, with differences under 50% off and 85% right in sign). No transition metal's rate was checked, nor the slowing at low pressure. These rates aren't in the simulation.", "Ni(CO)4": {"fastest_at_400_°C": "Ni(CO)4 → Ni(CO)3 + CO", "doubts": ["Some of these results are doubtful; see the notes after them."], "log10 of a ceiling on the calculated channels' forward rate per second at 200, 300 and 400 °C": {"ωB97M-V": [4.4, 5.4, 6.0], "PBE0-D3(BJ)": [3.4, 4.7, 5.5], "r²SCAN-D4": [1.8, 3.6, 4.7], "ωB97M(2)": [0.3, 2.5, 3.9], "CCSD(T)": [2.6, 4.2, 5.1]}, "notes_on_the_results": {"doubts": ["ωB97M-V's energy of Ni(CO)4 → Ni(CO)3 + CO is 29 kJ/mol below CCSD(T)'s 131 (both electronic), so the main value is unsure."]}}, "HCOOH": {"fastest_at_400_°C": "HCOOH → H2O + CO", "log10 of the calculated channels' forward rate per second at 200, 300 and 400 °C": {"ωB97M-V": [-18.4, -13.1, -9.4], "PBE0-D3(BJ)": [-18.0, -12.8, -9.1], "r²SCAN-D4": [-16.7, -11.7, -8.2], "ωB97M(2)": [-18.3, -13.0, -9.3], "CCSD(T)": [-18.4, -13.1, -9.3]}}}}, "simulated_growth": {"about": "Simulated every 25 °C. Growth is the metal's atoms a nm² in the last cycle, and counts from 0.15. It's unlimited, as in chemical vapour deposition, if it's over 30 or if a dose of the precursor by itself still deposits over a quarter as much after 200 to 1,900 s of it, on the shared steps, which lack any traps or routes that this cycle's add. That deposit may then still be changing, by tenfold or more. What one reactant deposits otherwise is named at about that share, and etching is a net loss of the metal. Such rates assume an endless supply of gas. Self-limited growth needn't be saturated, since the cycle may clear the residues that stop a reactant by itself. A window is where growth is self-limited, the metal's share of the deposit is within 9 at.% of the film's, the precursor doesn't go on depositing with its residues, and no foreign solid is named. One is named only if it's favoured at the end of every dose (in unlimited growth, of the precursor's), among the elements and the incomplete set of compounds, nearly all binary, that were calculated. The face also has to hold over one atom a nm² of each of its foreign elements, even if only in whole ligands, so a solid may be favoured within a window too. Of several, the one that gains most for each of its atoms is named, though another may be more stable. All four functionals put every checked deposition from a halide, a carbonyl or RuO4 too far uphill, by about half of its enthalpy's mean size, so a lack of growth, or etching, may be false even where they agree.", "doubt": "With no Hubbard U, rev-vdW-DF2 forms NiO from its elements with a static energy of -1.50 eV, 40% less in size than r²SCAN+rVV10's -2.51, so it may miss an oxide. The precursor's carbon has no sink in the model's main runs, so any that stays shuts the face, and limits the growth by assumption. A lack of deposition by the precursor alone, or a window's upper end, is therefore no sign that it's stable. In the other limit, if its carbon can also become graphite with no barrier, which may be too easy, the precursor alone first goes on depositing at 75 °C in rev-vdW-DF2. Only bare C atoms and chains become graphite, so any other fragments can jam the face, and delay that by over 100 K.", "rev-vdW-DF2": {"outcomes": {"50 °C": "no growth of Ni", "75 to 100 °C": "unlimited growth", "125 to 225 °C": "unlimited growth, with solid C favoured", "250 to 400 °C": "unlimited growth", "425 to 650 °C": "unlimited growth, with solid C favoured"}, "°C": [100, 150, 200, 250, 300, 350, 400], "Ni in a cycle": [3.4, 130, 2200, 22000, 120000, 160000, 160000], "Ni from the precursor alone, with no sink for its carbon": [3.4, 130, 2200, 22000, 120000, 160000, 160000], "Ni from the precursor alone, if its residues can form solids, and its carbon graphite, with no barrier": [3.4, 130, 2200, 22000, 120000, 160000, 160000], "C left in broken ligands by its first dose": [0, 0, 0, 0, 0, 0, 0], "at_50_°C_where_the_cycles_give_no_growth": {"left_on_each_nm2": {"CO*": 9.5, "H*": 0.88}, "most_limiting_step": "CO* → CO(g), in the dose and purge of Ni(CO)4. Its barrier on the bare face is 2.01 eV. Made ten times faster both ways, it raises the growth a few cycles later from 0.029 to 0.2, the most of 7 tried that pile up no residue. Over the last 20 of 200 more cycles the mean growth is 0.2 with that haste, and 0.029 without."}}, "r²SCAN+rVV10": {"outcomes": {"50 °C": "no growth of Ni", "75 to 650 °C": "unlimited growth, with solid C favoured"}, "°C": [100, 150, 200, 250, 300, 350, 400], "Ni in a cycle": [1.2, 44, 870, 9500, 64000, 160000, 160000], "Ni from the precursor alone, with no sink for its carbon": [1.3, 44, 870, 9500, 64000, 160000, 160000], "Ni from the precursor alone, if its residues can form solids, and its carbon graphite, with no barrier": [1.3, 44, 870, 9500, 64000, 160000, 160000], "C left in broken ligands by its first dose": [0, 0, 0, 0, 0, 0, 0], "at_50_°C_where_the_cycles_give_no_growth": {"left_on_each_nm2": {"H*": 18, "CO*": 9.5, "OH*": 0.16, "O*": 0.16}, "most_limiting_step": "CO* → CO(g), in the dose and purge of Ni(CO)4. Its barrier on the bare face is 2.03 eV. Made ten times faster both ways, it raises the growth a few cycles later from 0.025 to 0.17, the most of 8 tried that pile up no residue. Over the last 20 of 200 more cycles the mean growth is 0.18 with that haste, and 0.025 without."}}, "optB88-vdW": {"outcomes": {"50 °C": "no growth of Ni", "75 °C": "unlimited growth", "100 to 225 °C": "unlimited growth, with solid C favoured", "250 to 400 °C": "unlimited growth", "425 to 625 °C": "unlimited growth, with solid C favoured", "650 °C": "unlimited growth"}, "°C": [100, 150, 200, 250, 300, 350, 400], "Ni in a cycle": [10, 350, 5400, 47000, 160000, 160000, 160000], "Ni from the precursor alone, with no sink for its carbon": [10, 350, 5400, 47000, 160000, 160000, 160000], "Ni from the precursor alone, if its residues can form solids, and its carbon graphite, with no barrier": [10, 350, 5400, 47000, 160000, 160000, 160000], "C left in broken ligands by its first dose": [0, 0, 0, 0, 0, 0, 0], "at_50_°C_where_the_cycles_give_no_growth": {"left_on_each_nm2": {"CO*": 9.5, "H*": 0.53}, "most_limiting_step": "CO* → CO(g), in the dose and purge of Ni(CO)4. Its barrier on the bare face is 1.93 eV. Made ten times faster both ways, it raises the growth a few cycles later from 0.11 to 0.73, the most of 8 tried that pile up no residue. Over the last 20 of 200 more cycles the mean growth is 0.73 with that haste, and 0.11 without."}}, "RPBE": {"outcomes": {"50 to 650 °C": "unlimited growth"}, "°C": [100, 150, 200, 250, 300, 350, 400], "Ni in a cycle": [740, 12000, 80000, 170000, 170000, 160000, 160000], "Ni from the precursor alone, with no sink for its carbon": [740, 12000, 80000, 170000, 170000, 160000, 160000], "Ni from the precursor alone, if its residues can form solids, and its carbon graphite, with no barrier": [740, 12000, 80000, 170000, 170000, 160000, 160000], "C left in broken ligands by its first dose": [0, 0, 0, 0, 0, 0, 0]}, "rev-vdW-DF2, if every adsorbate crowds every other": {"50 °C": "no growth of Ni", "75 to 475 °C": "unlimited growth", "500 to 650 °C": "unlimited growth, with solid C favoured"}}, "one_simulated_cycle": {"about": "Cycle 100 of rev-vdW-DF2's simulation at 75 °C, on each nm². Only the largest amounts are given.", "doses": [{"dose": "Ni(CO)4", "gases_given_off_less_taken_up": {"CO(g)": 1.5, "Ni(CO)4(g)": -0.38, "H2(g)": 0.18}, "left_after_its_purge": {"CO*": 9.5, "H*": 0.55}}, {"dose": "HCOOH", "gases_given_off_less_taken_up": {"HCOOH(g)": -1.6, "CO2(g)": 1.6, "H2(g)": 1.4}, "left_after_its_purge": {"CO*": 9.5, "H*": 0.91}}]}, "simulated_window_up_to_400_°C": {"rev-vdW-DF2": "none", "r²SCAN+rVV10": "none", "optB88-vdW": "none", "RPBE": "none", "agreement": "No functional has one.", "rev-vdW-DF2, if every adsorbate crowds every other": "none"}}